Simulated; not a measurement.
{"formula": "Ba2AlUO6", "space_group": "Fm-3m", "property": "magnetic ordering temperature, exchange couplings and magnons", "method": {"name": "r²SCAN+U (U = 1 eV on uranium) fit to collinear orders' energies, with a classical Monte Carlo", "program": "The DFT code and UppASD 6.0.2", "known_error": "Our tests had too few crystals with such spins to give its error."}, "notes": ["These values belong to the calculated collinear order, which may well not be the real one, and another order would have others.", "The couplings are from the energies of collinear orders, with the relaxed crystal held. 10 runs were made, in cells of up to 40 atoms. The k-meshes have 16 to 36 points.", "The Curie–Weiss temperature is much rougher than an ordering temperature, and can have the wrong sign where couplings compete.", "With the same couplings, quantum spins S would have mean-field and Curie–Weiss temperatures (S + 1)/S times as large as these classical ones.", "With a U the couplings and magnons may still be too strong. Classical spins order too low, which can hide that in the temperature.", "The remaining notes are on the crystal's structure and ground state.", "The ground state's moments on uranium are the spins alone, without the orbital moments that spin–orbit coupling brings. The real moments on uranium, and their order, may be quite different, or they may vanish.", "In our tests on UO₂, CeO₂ and CeF₃, the gap in r²SCAN+U was about 1 to 3 eV too narrow (against the measured gaps in Chen and Kaltsoyannis, J. Phys. Chem. C 126, 11426, 2022; Lukens et al., Chemical Science, 2023; and Itoh et al., Journal of Luminescence, 2009).", "With spin–orbit coupling a gap in r²SCAN+U is usually too narrow, so it needn't be nearer the real one than the gap without.", "r²SCAN+U can choose the wrong magnetic order, or give one to a crystal that really has none."], "caution": "Some of these results are doubtful; see the notes after them.", "structure": {"cell": {"a": 8.235}, "sites": [["Ba", "8c", 0.25, 0.25, 0.25], ["Al", "4a", 0, 0, 0], ["U", "4b", 0.5, 0.5, 0.5], ["O", "24e", 0.2378, 0, 0]], "relaxed_in": "r²SCAN+U (U = 1 eV on uranium)", "starting_structure": "a calculated one from the Alexandria database"}, "values": {"neel_temperature_K": null}, "ground_state": {"method": "r²SCAN+U", "program": "dft", "energy_above_hull_meV_per_atom": 0, "magnetic_order": "antiferromagnetic"}, "notes_on_the_results": {"notes": ["Because of the f moments of U, none of the figures below is given as a value.", "They are fitted to E = −Σ J e·e over pairs of unit vectors, so a positive J favours parallel spins. There are 2 couplings, out to 8.2 Å, which take in those of longer bonds. The fit misses the energies by 0.00 meV per spin, where those energies span 0.71 meV per spin. The spins are U 1.0 μB, by the orders' net moments. Spin–orbit coupling is left out, and the functional describes the f moments of U badly, so what follows may be far from the truth. One of the orders lies 0.18 meV per spin below the calculated order.", "The chief couplings in meV, each with the first atom's number of such neighbours and how their spins lie: U–U −0.09 (12 at 5.82 Å, half opposed), 0.00 (6 at 8.23 Å, opposed).", "All of one atom's couplings add up to: U −0.01 meV. In such a sum each counts as positive where it favours this order. In the model, parallel spins lie 0.53 meV per spin above this order, with the structure held.", "Cooled in UppASD, the model ends in another collinear order, 0.18 meV per spin below this order. In that state the U–U pairs at 5.82 Å that are parallel in this order have a mean cosine of −0.33, and the U–U pairs at 5.82 Å that are opposed in this order have a mean cosine of −0.33.", "In a classical Monte Carlo (UppASD) the cooled state orders at 0.50 K, against 1.4 K in mean field. That state isn't the collinear order that was calculated. In two directions or three the order has next to no stiffness against a slow twist, since its couplings are weak there, or cancel. The Monte Carlo's figure then rests on what little holds the order together, and on the shape of the sample that was simulated, so it isn't given as a value. Whether and where the real crystal orders would also depend on quantum fluctuations and on the anisotropy, which is left out. The Curie–Weiss temperature is −4.1 K for these classical spins."]}, "run_times": {"this_property": ["r²SCAN+U single point, 8 runs (spin-polarised): from 21 s (20 atoms, 32 k-points) to 2.3 min (40 atoms, 16 k-points) on 4 vCPUs (Intel Xeon), summing to 8.8 min.", "r²SCAN+U single point, 2 runs (40 atoms, 16 k-points, spin-polarised): 19 to 28 s each on 16 vCPUs.", "UppASD, classical Heisenberg Monte Carlo temperature scan with the model's ground state (2 spins and 18 couplings per cell, supercells of some thousands of spins): 34 s on 16 vCPUs (AMD EPYC).", "Together these used 57 vCPU-minutes."]}}